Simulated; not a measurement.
{"formula": "Pd8Te", "space_group": "I4/mmm", "property": "dilute substitutional solute", "of": {"solute": "Al"}, "method": {"name": "r²SCAN supercell, relaxed in a fixed cell and corrected for its strain", "program": "dft", "known_error": "In pure non-magnetic metals, plain r²SCAN missed 22 measured heats of solution by 0.13 eV on average and up to 0.5, 32 changes of volume by 0.6 Å³ and up to 3.8, with transition metals' the worst, and 18 bindings with a vacancy by 0.07 eV and up to 0.2, and all three heats at saturation were 0.3 to 0.7 eV too high; no compound was checked."}, "notes": ["One atom of Al took the place of one of Te or Pd in a supercell of 54 atoms that repeats every 9.3 Å, and the atoms were relaxed in the fixed cell. Each of three unlike sites was calculated.", "An element's sites are numbered in the order in which the structure lists them.", "The values leave out spin–orbit coupling."], "values": {"replaces": "Te", "heat_of_solution_from_its_element_eV": -2.72, "chemical_potential_of_the_replaced_atom_for_that_heat_from_its_element_eV": -1.25, "heat_of_solution_at_saturation_eV": 0.05, "change_of_volume_Å3_per_solute_atom": -7.7}, "structure": {"cell": {"a": 8.32, "c": 4.049}, "sites": [["Pd", "8h", 0.3314, 0.3314, 0], ["Pd", "8i", 0.3343, 0, 0], ["Te", "2a", 0, 0, 0]], "relaxed_in": "r²SCAN", "starting_structure": "a calculated one from the Alexandria database"}, "ground_state": {"method": "r²SCAN", "program": "dft", "energy_above_hull_meV_per_atom": 12, "magnetic_order": "none"}, "notes_on_the_results": {"notes": ["Its heat of solution on Te is −2.72 eV, counted from fcc Al (space group Fm-3m), so dissolving it gives off heat. That is for the growth of the host that favours the solute most, with a chemical potential, counted from the element at 0 K, of −1.25 eV for Te, in equilibrium with elemental Pd and solid Pd₅Te (structure by analogy). The heat would be −2.25 eV on Pd2 and −2.09 eV on Pd1, in the growth that favours each. At saturation the heat on Te is 0.05 eV, with chemical potentials, counted from the elements at 0 K, of −2.78 eV for Al and −1.25 eV for Te, in equilibrium with solid Pd₅Te (structure by analogy) and solid Pd₅Al from the Materials Project. That heat depends on how stable solid Pd₅Te really is, for which only a predicted structure was used. The higher the heat at saturation, the less dissolves.", "With the Al on Te, relaxing moves the nearest atoms: 12 Pd by 0.06 Å inwards on average. The Al stays on the site, and as nearest neighbours has 12 Pd at 2.76 Å. By the cell's stress and the host's bulk modulus, each atom of Al would shrink the crystal by 7.7 Å³, or 49% of a mean atom's volume. For the fixed cell's strain, 0.02 eV has been taken off its energy there. This state has no moments, and no run started with one on the solute.", "On Pd2 the Al would change the volume by +0.2 Å³, and has 11 Pd at 2.55 to 2.85 Å and 1 Te at 3.24 Å. On Pd1 it would change the volume by +0.4 Å³, and has 10 Pd at 2.55 to 2.82 Å and 2 Te at 3.25 Å.", "No site between the atoms was calculated. Each cell was relaxed again after the Al had been pushed 0.3 Å off its place, so that no symmetry could hold it. That gained no more than 0.02 eV. A lower form may still have been missed. Zero-point motion and the entropy of vibrations are left out."]}, "run_times": {"this_property": ["Choice of a supercell: 2 s on 16 vCPUs (AMD EPYC).", "r²SCAN single point (9 atoms, 1,050 k-points): 77 s on 4 vCPUs (AMD EPYC 9R45).", "r²SCAN single point, 8 runs: from 61 s (9 atoms, 1,050 k-points) to 7.6 min (54 atoms, 175 k-points) on 16 vCPUs (Intel Xeon), summing to 28 min.", "r²SCAN relaxation in a fixed cell, 9 runs (54 atoms, 24 k-points): from 35 s (4 steps) to 2.6 min (5 steps) on 16 vCPUs, summing to 15 min.", "Together these used 12 vCPU-hours.", "Its runs, timed or not, include those on the perfect crystal, but not any shared ones behind its elements' energies and its competing phases."]}}